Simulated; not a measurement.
{"formula": "V2Te2O9", "space_group": "Fdd2", "property": "surface energy and band edges", "of": {"face": "(1 5 1)", "terminations": ["O (out of VTeO), with O (out of VO) at 1.19 Å, Te (out of TeO) at 1.39 Å, O (out of 3 O) at 2.04 Å, O at 2.19 Å, V at 2.57 Å, O at 2.65 Å, 2 O (out of 3 O) at 3.02 Å, V at 3.15 Å, 2 O at 3.41 Å, VO (out of VTeO) at 3.71 Å and TeO2 at 4.08 Å beneath it as cut", "Te (out of VTeO), with O at 0.11 Å, O (out of 3 O) at 0.73 Å, 2 O (out of 3 O) at 1.65 Å, O (out of TeO) at 2.34 Å, V (out of VO) at 2.43 Å, O at 2.67 Å, O at 2.79 Å, Te at 2.88 Å, TeO2 at 3.33 Å, VTe (out of VTeO) at 3.72 Å and O at 3.83 Å beneath it as cut"]}, "method": {"name": "r²SCAN on a slab", "program": "dft"}, "notes": ["The cut isn't flat, but goes round some atoms.", "The cut breaks 5.4 V–O (1.87 to 2.34 Å) and 1.1 Te–O (1.93 Å) bonds per nm², for the two new faces together.", "The slab's two sides differ, so its energy and stress are their means, and any pair of numbers is in the order of the terminations.", "The slab is bare and stoichiometric. A learned potential (PET-OMat) chose its cut.", "The values leave out spin–orbit coupling.", "The remaining notes are on the crystal's structure and ground state.", "In our tests on thirteen oxides of pentavalent V, the gap in r²SCAN was from 13% narrower than the measured one to 30% wider, and more often wider."], "caution": "Some of these results are doubtful; see the notes after them.", "values": {"mean_surface_energy_J_per_m2": null, "ionisation_energy_eV": null, "electron_affinity_eV": null}, "structure": {"cell": {"a": 6.82, "b": 28.246, "c": 7.191}, "sites": [["V", "16b", 0.0518, 0.1594, 0], ["Te", "16b", 0.0668, 0.2024, 0.4535], ["O", "8a", 0, 0, 0.1203], ["O", "16b", 0.0036, 0.0961, 0.2053], ["O", "16b", 0.0221, 0.3055, 0.7089], ["O", "16b", 0.035, 0.108, 0.8248], ["O", "16b", 0.1053, 0.2022, 0.8634]], "relaxed_in": "r²SCAN", "starting_structure": "a measured one from the Crystallography Open Database", "slab": {"atoms": 130, "thickness_A": 18.6, "surface_cell": {"a": 4.96, "b": 18.86, "gamma": 95.5}}}, "ground_state": {"method": "r²SCAN", "program": "dft", "energy_above_hull_meV_per_atom": 0, "magnetic_order": "none"}, "notes_on_the_results": {"notes": ["As cut, the slab has an electric field inside, from a polar cut or from charge that passes between its sides, and it wasn't relaxed. Another termination of this face needn't have one. Such a field tilts a slab's levels, and makes its energy depend on its thickness. So its figures are unreliable, and none is given as a value."], "on_the_method": {"known_error": "None applies, since it gives no value."}}, "run_times": {"this_property": ["The learned potential PET-OMat, first guess at the structure, which DFT may not use (26 atoms): 11 s on 4 vCPUs (Intel Xeon).", "The learned potential PET-OMat, screening and relaxations of candidate slabs, 6 runs: from 2.8 min (at most 128 atoms, 1 face) to 14 min (at most 128 atoms, 12 faces) on 16 vCPUs, summing to 34 min.", "r²SCAN relaxation in a fixed cell (26 atoms, 16 k-points, cell with vacuum, 8 steps): 36 s on 4 vCPUs (Intel Xeon 6975P-C).", "r²SCAN relaxation in a fixed cell, 3 runs (cell with vacuum, 10 steps): from 42 s (52 atoms, 16 k-points) to 3.7 min (156 atoms, 6 k-points) on 16 vCPUs (AMD EPYC), summing to 5.7 min.", "r²SCAN single point, 7 runs (26 atoms): from 18 s (50 k-points) to 90 s (60 k-points) on 4 vCPUs, summing to 5.6 min.", "r²SCAN single point, 19 runs: from 17 s (104 atoms, 2 k-points, cell with vacuum) to 13 min (130 atoms, 44 k-points, cell with vacuum) on 16 vCPUs, summing to 76 min.", "r²SCAN single point with band energies, 2 runs (cell with vacuum): 53 s (52 atoms, 25 k-points, bands at 38 k-points) and 6.3 min (156 atoms, 6 k-points, bands at 14 k-points) on 16 vCPUs.", "r²SCAN single point with band energies (26 atoms, 25 k-points, bands at 1 k-point): 22 s on 4 vCPUs (Intel Xeon).", "HSE06 single point with band energies (26 atoms, 25 k-points, bands at 1 k-point): 25 s on 16 vCPUs (AMD EPYC).", "HSE06 single point, 2 runs (cell with vacuum): 20 s (26 atoms, 9 k-points) and 1.9 min (104 atoms, 2 k-points) on 16 vCPUs (AMD EPYC).", "Together these used 34 vCPU-hours.", "These runs were for 8 cuts of its faces together."]}}